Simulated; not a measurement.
{"formula": "ScP3O9", "space_group": "Cc", "property": "relaxed structure and formation energy", "method": {"name": "r²SCAN", "program": "dft", "known_error": "On oxides and halides in our tests, it missed measured formation enthalpies by 0.07 eV per atom and volumes by 1% on average. Its competing phases and elements may have used one too. Put on one zero, their energies agreed within 0.13 meV per atom in nine of ten, but about one magnetic run in fifty ended in another state."}, "notes": ["A learned potential took the relaxation's first steps, and DFT finished it. No distortion of lower symmetry was looked for, except any that an order of spins or orbitals brings, so the crystal may be unstable against one.", "The hull is built from a list of measured and predicted phases of these elements, in the same method. Most of those were relaxed by a learned potential and then loosely by DFT, which in a few left the potential's cell as it was.", "In our tests the cohesive energies of 22 transition metals missed by 0.4 eV per atom on average, and a compound carries its elements' errors in proportion.", "A label such as Sc1 counts that element's sites, in the structure's order.", "The formation energy is relative to hcp Sc (ferromagnetic in r²SCAN, unlike the real metal; the moments lower that metal by about 40 meV per Sc atom), black P (measured enthalpies usually start from red P or else from white P, which lies higher) and O₂ molecules.", "The relaxed crystal is itself among the listed phases, one from the Materials Project.", "The gap in r²SCAN is typically 20 to 30% too narrow, by our tests."], "structure": {"cell": {"a": 13.586, "b": 19.591, "c": 9.725, "beta": 127.08}, "sites": [["Sc", "4a", 0, 0.0776, 0], ["Sc", "4a", 0.0018, 0.4105, 0.0005], ["Sc", "4a", 0.4828, 0.2566, 0.9633], ["P", "4a", 0.1369, 0.1952, 0.3073], ["P", "4a", 0.1372, 0.1364, 0.8193], ["P", "4a", 0.1474, 0.4715, 0.8343], ["P", "4a", 0.2252, 0.3585, 0.7035], ["P", "4a", 0.2547, 0.3102, 0.2576], ["P", "4a", 0.2642, 0.0246, 0.776], ["P", "4a", 0.3432, 0.1371, 0.6508], ["P", "4a", 0.349, 0.1998, 0.1482], ["P", "4a", 0.3552, 0.469, 0.6674], ["O", "4a", 0.0312, 0.2185, 0.3036], ["O", "4a", 0.0449, 0.1048, 0.8358], ["O", "4a", 0.0551, 0.4612, 0.8678], ["O", "4a", 0.0905, 0.1692, 0.6523], ["O", "4a", 0.1068, 0.161, 0.1493], ["O", "4a", 0.1253, 0.4724, 0.2157], ["O", "4a", 0.1305, 0.3108, 0.57], ["O", "4a", 0.1342, 0.3329, 0.0977], ["O", "4a", 0.1459, 0.0072, 0.133], ["O", "4a", 0.1607, 0.4009, 0.7679], ["O", "4a", 0.2161, 0.1443, 0.4644], ["O", "4a", 0.2159, 0.1906, 0.9692], ["O", "4a", 0.2326, 0.2558, 0.3594], ["O", "4a", 0.2414, 0.0819, 0.8702], ["O", "4a", 0.2517, 0.4121, 0.6056], ["O", "4a", 0.281, 0.4775, 0.0143], ["O", "4a", 0.3237, 0.0637, 0.6995], ["O", "4a", 0.3301, 0.2707, 0.2066], ["O", "4a", 0.3407, 0.3626, 0.3836], ["O", "4a", 0.3435, 0.3301, 0.8555], ["O", "4a", 0.3534, 0.1892, 0.7702], ["O", "4a", 0.3619, 0.02, 0.4164], ["O", "4a", 0.3753, 0.1457, 0.2737], ["O", "4a", 0.3881, 0.4996, 0.3296], ["O", "4a", 0.4423, 0.2114, 0.1171], ["O", "4a", 0.4462, 0.1334, 0.6371], ["O", "4a", 0.4595, 0.4425, 0.6715]], "relaxed_in": "r²SCAN", "before_relaxation": {"source": "a calculated one from the Materials Project", "space_group": "Cc", "cell": {"a": 13.547, "b": 19.556, "c": 9.68, "beta": 127.05}, "sites": [["Sc", "4a", 0, 0.0779, 0], ["Sc", "4a", 0.0023, 0.4109, 0.0007], ["Sc", "4a", 0.4827, 0.2561, 0.9638], ["P", "4a", 0.1364, 0.1959, 0.3067], ["P", "4a", 0.1369, 0.1363, 0.8186], ["P", "4a", 0.1485, 0.4716, 0.8351], ["P", "4a", 0.2258, 0.3583, 0.7048], ["P", "4a", 0.2542, 0.3105, 0.2569], ["P", "4a", 0.2639, 0.0243, 0.7755], ["P", "4a", 0.3427, 0.1368, 0.6505], ["P", "4a", 0.3488, 0.1995, 0.149], ["P", "4a", 0.356, 0.4686, 0.6689], ["O", "4a", 0.0308, 0.2189, 0.3031], ["O", "4a", 0.0444, 0.1049, 0.8345], ["O", "4a", 0.0557, 0.4615, 0.8675], ["O", "4a", 0.091, 0.1695, 0.6523], ["O", "4a", 0.1066, 0.1618, 0.1487], ["O", "4a", 0.1264, 0.4728, 0.2154], ["O", "4a", 0.1305, 0.3111, 0.571], ["O", "4a", 0.1342, 0.3332, 0.0966], ["O", "4a", 0.1463, 0.0084, 0.134], ["O", "4a", 0.1631, 0.4011, 0.7708], ["O", "4a", 0.2165, 0.1456, 0.4642], ["O", "4a", 0.2166, 0.1897, 0.9697], ["O", "4a", 0.2313, 0.2567, 0.3584], ["O", "4a", 0.24, 0.0815, 0.868], ["O", "4a", 0.253, 0.4117, 0.6077], ["O", "4a", 0.2814, 0.4785, 0.0153], ["O", "4a", 0.3205, 0.0635, 0.6954], ["O", "4a", 0.3287, 0.2702, 0.2059], ["O", "4a", 0.3404, 0.3627, 0.3825], ["O", "4a", 0.3435, 0.3294, 0.8562], ["O", "4a", 0.3537, 0.1881, 0.7719], ["O", "4a", 0.363, 0.0192, 0.4168], ["O", "4a", 0.375, 0.1457, 0.275], ["O", "4a", 0.3886, 0.5, 0.331], ["O", "4a", 0.4425, 0.2111, 0.1189], ["O", "4a", 0.4459, 0.1327, 0.6376], ["O", "4a", 0.4602, 0.442, 0.6731]]}}, "values": {"formation_energy_eV_per_atom": -2.684, "energy_above_hull_meV_per_atom": 0, "cohesive_energy_eV_per_atom": 5.74, "band_gap_eV": 5.86, "gap_is_direct": true, "least_direct_gap_eV": 5.86, "density_g_per_cm3": 2.72, "volume_Å3_per_atom": 13.24, "magnetic_order": "none", "dimensions_of_bonding": 3, "is_polar": true, "nearest_neighbours_Å": {"P–O": 1.48, "Sc–O": 2.06}, "neighbours": {"Sc1, Sc2 and Sc3": "6 O at 2.06 to 2.11 Å [ScO₆ octahedron, angles 82 to 97°]", "P1, P2, P3, P4, P5, P6, P7, P8 and P9": "4 O at 1.48 to 1.60 Å", "O1, O2, O3, O4, O5, O6, O7, O8, O9, O19, O20, O21, O22, O23, O24, O25, O26 and O27": "1 P at 1.48 to 1.49 Å and 1 Sc at 2.06 to 2.11 Å (P–O–Sc 136 to 160°)", "O10, O11, O12, O13, O14, O15, O16, O17 and O18": "2 P at 1.58 to 1.60 Å (134 to 148° apart)"}, "lowest_mixture_of_other_formulas": [{"formula": "P2O5", "space_group": "Pnma", "share_of_atoms": 0.538, "formation_energy_eV_per_atom": -2.118, "structure_is_from": "the Materials Project"}, {"formula": "ScPO4", "space_group": "I4_1/amd", "share_of_atoms": 0.462, "formation_energy_eV_per_atom": -3.164, "structure_is_from": "the Materials Project"}], "energy_above_that_mixture_meV_per_atom": -83}, "measured": ["Measured on Sc(PO3)3 (I-43d): density 2.53 g/cm³ (calculated from X-ray cell).", "Measured on Sc(PO3)3 (I-43d): density 2.48 g/cm³.", "Measured on ScP3O9 (I-43d): volume 14.24 Å³/atom (diffraction).", "Measured on ScP3O9 (I-43d): volume 14.33 Å³/atom (diffraction)."], "notes_on_the_results": {"notes": ["Through its 6 O, each Sc shares corners with 6 P. Through its 4 O, each P shares corners with 2 Sc and 2 P (P–O–P 134 to 148°).", "Another structure of this formula, one from the Materials Project in space group I-43d, lies 2 meV per atom below the crystal, which counts as a tie, and its volume is about 8% larger.", "No moments survive from a start with parallel spins.", "The band gap is direct, at Γ."]}, "run_times": {"relaxation_and_ground_state": ["The learned potential PET-MAD, first guess at the structure, which DFT may not use (78 atoms): 34 s on 4 vCPUs (AMD EPYC).", "r²SCAN single point (78 atoms, 12 k-points, spin-polarised): 4 s on one H100 GPU.", "r²SCAN single point (78 atoms, 40 k-points): 40 s on 16 vCPUs (AMD EPYC).", "r²SCAN relaxation (78 atoms, 12 k-points, 5 steps): 28 s on 16 vCPUs (AMD EPYC).", "r²SCAN single point with band energies (78 atoms, 12 k-points, bands at 48 k-points): 1.8 min on 16 vCPUs (AMD EPYC).", "r²SCAN single point with band energies (78 atoms, 12 k-points, bands at 15 k-points): 85 s on 4 vCPUs (Intel Xeon 6975P-C).", "Together these used 55 vCPU-minutes and 4 s of an H100."]}}